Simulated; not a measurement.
{"formula": "MnP3O9", "space_group": "Pccn", "property": "band gap", "method": {"name": "HSE06, without phonons or spin–orbit coupling", "program": "dft", "known_error": "In our tests on 44 magnetic insulators of 3d metals, HSE06 missed the measured gap, mostly an edge of absorption, by 0.7 eV on average, and was usually too wide."}, "notes": ["Excitations within a partly filled d shell can absorb light far below this gap.", "The remaining notes are on the crystal's structure and ground state.", "r²SCAN+U can choose the wrong magnetic order, or give one to a crystal that really has none."], "structure": {"cell": {"a": 6.407, "b": 10.729, "c": 9.71}, "sites": [["Mn", "4a", 0, 0, 0], ["P", "4c", 0.25, 0.25, 0.0834], ["P", "8e", 0.1333, 0.6357, 0.7855], ["O", "4d", 0.25, 0.75, 0.2119], ["O", "8e", 0.0932, 0.1925, 0.6903], ["O", "8e", 0.1095, 0.5338, 0.6809], ["O", "8e", 0.1518, 0.1525, 0.995], ["O", "8e", 0.2345, 0.6016, 0.9167]], "relaxed_in": "r²SCAN+U (U = 1.7 eV on Mn)", "starting_structure": "a calculated one from the Open Quantum Materials Database"}, "values": {"band_gap_eV": 3.14, "gap_type": "direct", "valence_top_at": "Γ", "conduction_bottom_at": "Γ", "least_direct_gap_eV": 3.14, "sizes_of_the_largest_moments_within_atomic_spheres_μB": {"Mn": 3.34}}, "ground_state": {"method": "r²SCAN+U", "program": "dft", "energy_above_hull_meV_per_atom": 0, "band_gap_eV": 1.51, "magnetic_order": "antiferromagnetic"}, "run_times": {"this_property": ["HSE06 single point with band energies (52 atoms, 18 k-points, bands at 8 k-points, spin-polarised): 87 s on 32 vCPUs (AMD EPYC)."]}}